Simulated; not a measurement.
{"formula": "BaAl2S4", "space_group": "I422", "property": "spin–orbit splittings at the band edges", "method": {"name": "r²SCAN with spin–orbit coupling", "program": "dft", "known_error": "In our tests on 11 semiconductors with no atom heavier than tellurium, r²SCAN's split-off energies were typically 5% under the measured ones (in Carrier and Wei, arXiv:cond-mat/0403409), while its gaps are usually too narrow, and its spin splittings have had only one test against measurement (Sakano et al., arXiv:1205.3005)."}, "notes": ["The bands, and so the gap, were made self-consistent with spin–orbit coupling, with no atom moved.", "Coordinates of k are in the reciprocal axes of the conventional cell.", "The remaining notes are on the crystal's structure and ground state.", "The gap in r²SCAN+rVV10 is typically 20 to 30% too narrow, by our tests."], "caution": "The crystal's structure or ground state is in some doubt; see the notes after the results.", "values": {"r²SCAN_gap_without_the_coupling_eV": 4.23, "r²SCAN_gap_with_the_coupling_eV": 4.23, "valence_top_at": "near k = (0, 0, 0.03)", "conduction_bottom_at": "Γ", "valence_spin_splitting_meV": 13, "valence_spin_splitting_coefficient_α_eV_Å": 0.18, "conduction_spin_splitting_meV": 0, "conduction_spin_splitting_coefficient_α_eV_Å": "under 0.05"}, "measured": ["Measured on BaAl2S4 (cubic, Pa-3): band gap 4.1 eV."], "structure": {"cell": {"a": 7.747, "c": 5.883}, "sites": [["Ba", "2a", 0, 0, 0], ["Al", "4c", 0, 0.5, 0], ["S", "8j", 0.1565, 0.6565, 0.25]], "relaxed_in": "r²SCAN+rVV10", "starting_structure": "a calculated one from the Open Quantum Materials Database"}, "ground_state": {"method": "r²SCAN+rVV10", "program": "dft", "energy_above_hull_meV_per_atom": 13, "magnetic_order": "none"}, "notes_on_the_results": {"notes": ["Without the coupling, neither edge is a threefold level that lies clear of the other bands, so no split-off energy is given.", "Spins at the valence edge: the band's two branches lie 13 meV apart. The edge lies 0.036 Å⁻¹ from Γ, where time reversal makes them meet, and 3.2 meV higher than the band there. Near Γ they part by 2αk, with a linear coefficient α of 0.18 eV Å along [0 0 1] and next to nothing across it. The spins keep mostly to one axis, along [0 0 1]. Their component along it makes up 100% of their squared length, with each direction of k weighted by its splitting squared. Rashba's pattern makes up 0% of the spins' squared length, with the same weights.", "Spins at the conduction edge: the band's two branches lie within 1 meV of each other. Near Γ they have no splitting that is linear in k, or one with a coefficient under 0.05 eV Å.", "The remaining notes are on the crystal's structure and ground state.", "The crystal lies 13 meV per atom above another structure of this formula, one from OQMD in space group Fddd."]}, "run_times": {"this_property": ["r²SCAN single point, 2 runs (7 atoms): 4 s (45 k-points) and 9 s (256 k-points) on 4 vCPUs (AMD EPYC).", "r²SCAN single point with band energies, 2 runs (7 atoms, 45 k-points): 8 s (bands at 23 k-points) and 12 s (bands at 60 k-points) on 4 vCPUs (AMD EPYC).", "r²SCAN+SOC single point with band energies (7 atoms, 45 k-points, with a search for the band edges over many further k-points): 10 s on 16 vCPUs (AMD EPYC).", "Together these used 4.9 vCPU-minutes."]}}